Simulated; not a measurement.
{"formula": "K2Zn(H2P2O7)2·2H2O", "space_group": "P-1", "property": "doping limits", "method": {"name": "r²SCAN supercells of the charged native defects, at one k-point, corrected for their size, and set against HSE06's band edges", "program": "VASP 6.6.1, with our DFT code for the band edges and the permittivity, and pydefect 0.10.1 for the correction", "known_error": "Where two crystals' limits differed by 0.75 eV or more, the one with the lower value had reached the higher measured carrier density in 26 of 26 p-type pairs, mostly against three oxides, and 36 of 47 n-type ones, and in wide gaps the limits can be too hopeful by 0.7 eV or more."}, "notes": ["A limit is the Fermi level at which the first of these native defects costs nothing, and says nothing of whether a dopant dissolves or is shallow.", "The remaining notes are on the crystal's structure and ground state.", "The gap in r²SCAN is typically 20 to 30% too narrow, by our tests."], "caution": "Some of these results are doubtful; see the notes after them.", "values": {"host_band_gap_eV": 7.13, "p_type_limit_above_valence_band_eV": null, "n_type_limit_below_conduction_band_eV": 3.05, "growth_for_these_limits": "the best for each doping", "are_only_lower_bounds": true}, "structure": {"cell": {"a": 6.835, "b": 7.364, "c": 7.549, "alpha": 80.39, "beta": 72.46, "gamma": 82.96}, "sites": [["K", "2i", 0.3898, 0.7611, 0.2008], ["Zn", "1a", 0, 0, 0], ["H", "2i", 0.113, 0.3133, 0.7837], ["H", "2i", 0.1278, 0.1747, 0.642], ["H", "2i", 0.2508, 0.4529, 0.0315], ["H", "2i", 0.4477, 0.2259, 0.4266], ["P", "2i", 0.179, 0.2232, 0.2539], ["P", "2i", 0.2502, 0.6873, 0.7409], ["O", "2i", 0.0487, 0.2084, 0.7657], ["O", "2i", 0.0626, 0.7345, 0.6484], ["O", "2i", 0.2079, 0.1046, 0.1027], ["O", "2i", 0.2432, 0.8242, 0.8697], ["O", "2i", 0.2417, 0.488, 0.8317], ["O", "2i", 0.2661, 0.1433, 0.413], ["O", "2i", 0.2671, 0.4153, 0.1639], ["O", "2i", 0.4343, 0.7099, 0.5591]], "relaxed_in": "r²SCAN", "starting_structure": "a measured one from the Crystallography Open Database"}, "ground_state": {"method": "r²SCAN", "program": "our DFT code", "energy_above_hull_meV_per_atom": 0, "magnetic_order": "none"}, "notes_on_the_results": {"notes": ["The limits are from vacancies of K, Zn, H, P and O; the vacancy of a whole P₂H₂O₇ ion; interstitial K, Zn, H, P and O; the antisites O on K, O on Zn, O on H, O on P, K on O, Zn on O, Zn on K, H on O, P on O, P on Zn, P on H, K on Zn, Zn on P, H on Zn and H on P. Of the sites of H and O, only three each were calculated. Net charges are in brackets, with any spin. With its electrons paired, each is taken at its usual charges, or, if it has none, at growing charges of both signs, up to one that is too great for it, and beyond 4 only as far as its ions' full charges lead. Unpaired electrons are tried where one of those states has a level for them. A listed state needn't be the defect's stable one anywhere in the gap, and at a high charge may include carriers that the host traps beside it. No molecular ion was calculated as an interstitial. The supercell has 93 atoms, and its images lie 9.6 Å apart. There, at one mean-value k-point, away from Γ, VASP relaxed 205 defect structures with PBEsol, and then, with r²SCAN, each defect's best at each charge that it held. A relaxation stops, often at its first step in the second functional, once it is predicted to gain under 4 meV more in the first or 8 meV in the second, and that gain is counted. One that runs out of steps may have up to 50 meV left. The size correction (after Kumagai and Oba) uses a static permittivity of 5.1 to 6.6 by axis.", "Aligned by the mean electrostatic potential, HSE06's valence-band top lies 0.93 eV below r²SCAN's, and its conduction-band bottom 0.36 eV above r²SCAN's, whose gap is 5.84 eV with the supercell's settings. The chemical potentials are bounded by the crystal's competing phases, calculated in our DFT code with r²SCAN at 0 K, and by H₂ and O₂ at 1000 K and 1 bar, with free energies from CODATA and the NIST-JANAF tables. Any lower form of its own formula is ignored.", "p-type limit: not settled, since a calculation gave no energy for P on H (4+), which might pin first. The structures that did settle put it at 1.97 eV or more, counted from the valence-band top into the gap. With the Fermi level at that value, interstitial H (+) costs nothing. This is with chemical potentials, counted from the elements at 0 K, of −3.80 eV for K, −2.84 eV for Zn, −1.09 eV for H, −5.33 eV for P and −1.10 eV for O, in equilibrium with O₂ gas at 1000 K and 1 bar, solid K(H₃PO₄)(H₂PO₄) from the Materials Project, solid KZn₂(HPO₄)(PO₄) from the Materials Project, solid Zn₂P₂O₇ from the Materials Project and solid KH₂PO₄ from the Materials Project.", "In that growth, with the Fermi level at the valence-band top, the formation energies, in the order in which the donors would pin it, are −1.97 eV for interstitial H (+), −3.13 eV for the O vacancy (2+), −1.20 eV for interstitial K (+), −2.14 eV for interstitial Zn (2+), −0.75 eV for Zn on K (+), −1.47 eV for the P₂H₂O₇ vacancy (2+), 0.05 eV for Zn on O (3+, spin 1/2), 0.63 eV for Zn on O (2+), 0.47 eV for H on O (+), 2.12 eV for P on O (4+, spin 1/2), 0.73 eV for K on O (+), 1.54 eV for O on H (2+, spin 1/2), 2.34 eV for P on O (3+), 1.41 eV for interstitial Zn (+, spin 1/2), 3.80 eV for P on O (2+, spin 1/2), 1.98 eV for the O vacancy (+, spin 1/2), 2.05 eV for O on H (+), 4.12 eV for O on P (2+, spin 1/2), 3.00 eV for O on K (+), 4.66 eV for Zn on O (+, spin 1/2), 5.43 eV for P on O (+), 5.96 eV for O on Zn (+, spin 1/2) and 8.18 eV for O on P (+). For the P₂H₂O₇ vacancy (+), interstitial P (5+), O on K (2+), O on H (3+), K on O (3+), a lower form of Zn on O (2+), Zn on O (4+), a lower form of P on O (3+), P on O (5+) and P on Zn (3+) there is only a rough estimate from PBEsol, by which each would pin the Fermi level later. Interstitial H (+) has 1 O at 1.02 Å.", "n-type limit: 3.05 eV, counted from the conduction-band bottom into the gap. With the Fermi level there, the K vacancy (−) costs nothing. This is in the growth that favours n-type doping most, with chemical potentials, counted from the elements at 0 K, of −3.42 eV for K, −2.08 eV for Zn, −0.71 eV for H, −3.43 eV for P and −1.86 eV for O, in equilibrium with H₂ gas at 1000 K and 1 bar, solid K(H₃PO₄)(H₂PO₄) from the Materials Project, solid KZn₂(HPO₄)(PO₄) from the Materials Project, solid Zn₂P₂O₇ from the Materials Project and solid KH₂PO₄ from the Materials Project.", "In that growth, with the Fermi level at the conduction-band bottom, the formation energies, in the order in which the acceptors would pin it, are −3.05 eV for the K vacancy (−), −2.84 eV for the H vacancy (−), −4.36 eV for the Zn vacancy (2−), −4.06 eV for interstitial O (2−), −1.95 eV for H on Zn (−), −5.61 eV for O on H (3−), −1.75 eV for K on Zn (−), −4.66 eV for O on K (3−), −4.05 eV for O on Zn (3−, spin 1/2), −4.02 eV for Zn on P (3−), −2.63 eV for O on H (2−, spin 1/2), −2.39 eV for O on K (2−, spin 1/2), −1.53 eV for Zn on P (2−, spin 1/2), −0.52 eV for O on Zn (2−), −0.25 eV for interstitial O (−, spin 1/2), −0.09 eV for interstitial H (−), −0.08 eV for O on P (3−), 0.68 eV for the Zn vacancy (−, spin 1/2), 0.73 eV for O on K (−), 2.45 eV for O on P (2−, spin 1/2), 1.34 eV for O on H (−), 3.24 eV for Zn on O (2−), 3.37 eV for O on Zn (−, spin 1/2), 3.62 eV for P on O (−), 5.52 eV for Zn on O (−, spin 1/2) and 6.46 eV for O on P (−). For the P vacancy (5−), a lower form of O on K (3−), O on Zn (4−), a lower form of O on H (−), a lower form of O on P (3−), O on P (5−), O on P (7−), K on O (−), K on O (3−), Zn on O (4−), Zn on O (3−), H on P (4−) and P on O (3−) there is only a rough estimate from PBEsol, by which each would pin the Fermi level later. Around the K vacancy (−), its 9 nearest O (at first 2.77 to 3.36 Å away) move about 0.05 Å outwards, and its 3 nearest H (at first 2.99 to 3.34 Å away) move about 0.1 Å inwards.", "HSE06 often falls short in a gap this wide. DD-RSH-CAM, a hybrid whose exact exchange follows the crystal's screening in r²SCAN, puts the band edges 10.4 eV apart, by our DFT code and without spin–orbit coupling. In oxides that is often 0.5 eV or more too wide. With its edges in place of HSE06's, the same defects would give an n-type limit of 4.02 eV. That can't be trusted across so large a difference, but the limits from HSE06 are probably too hopeful.", "O on K (3+), O on Zn (2+), O on P (3+), P on O (7+) and P on O (6+) are left out, since each doesn't hold that charge here, and takes electrons from the valence band or from distant atoms. Whether a defect holds a charge was tested only in PBEsol or r²SCAN, so a state that is left out might be held with the Fermi level between r²SCAN's band edge and HSE06's. One of the runs for each of O on K (+), O on P (+), K on O (3+), P on O (3+) and O on Zn (4−) gave no usable energy, so a cheaper form may have been missed. A hole or an electron in a wide orbital that is made of a band's own states is taken to move with that band's edge from r²SCAN to HSE06. The formation energies above include that change, which is 0.93 eV for O on H (2+, spin 1/2)."]}, "run_times": {"this_property": ["Our DFT code, r²SCAN single point (31 atoms, 36 k-points): 9 s on 16 vCPUs (AMD EPYC).", "Our DFT code, HSE06 single point with band energies (31 atoms, 3×3×3 k-mesh, bands at 1 k-point): 2.9 min on 16 vCPUs (AMD EPYC).", "Our DFT code, r²SCAN single point with band energies (31 atoms, 60 k-points, bands at 4 k-points): 11 s on 16 vCPUs (AMD EPYC).", "Our DFT code, r²SCAN DFPT Γ-point phonons, permittivity and Born charges with their ground state (31 atoms, 36 k-points, further k-points of its own for the field's response): 97 s on 16 vCPUs (AMD EPYC).", "pydefect, finite-size charge corrections, 249 runs: 2 to 4 s each on 4 vCPUs, summing to 12 min.", "Our DFT code, r²SCAN DFPT permittivity and Born charges with their ground state (31 atoms, 36 k-points, further k-points of its own for the field's response): 23 s on 16 vCPUs (AMD EPYC).", "Our DFT code, RPA@r²SCAN dielectric matrix at one q-point with its ground state (31 atoms, 2 k-points, 1,486 empty bands, 150 eV screening cutoff): 43 s on 16 vCPUs (AMD EPYC).", "Our DFT code, DD-RSH-CAM single point (31 atoms, 3×3×3 k-mesh): 2.7 min on 16 vCPUs (AMD EPYC).", "Our DFT code, DD-RSH-CAM's screened stand-in single point with band energies (31 atoms, 3×3×3 k-mesh, bands at 1 k-point): 2.8 min on 16 vCPUs (AMD EPYC).", "Its runs, timed or not, include those on the perfect crystal, and any on an element, but not those behind its hull of competing phases."]}}